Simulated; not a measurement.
{"formula": "MgPdAl", "space_group": "Pbcm", "property": "plasma frequency and Fermi velocity", "method": {"name": "r²SCAN", "program": "The DFT code and BoltzTraP2 26.3.1", "known_error": "In our tests on 28 metals, its plasma frequencies missed the measured ones by 13% in the median and were mostly too high, most of all in the magnets Fe and FeSn, at 1.7 and 2.6 times the measured."}, "notes": ["BoltzTraP2 interpolated the bands from 8581 irreducible k-points. The sums over the Fermi surface are at 300 K, without spin–orbit coupling. The plasma frequency is Drude's, unscreened. All electrons are taken to have one mean free path λ, which isn't calculated. Correlations that make electrons heavier are left out."], "values": {"plasma_frequency_eV": 4.96, "rms_fermi_velocity_1e5_m_per_s": 7.95, "resistivity_times_mean_free_path_1e-16_ohm_m2": 17.0, "lowest_plasma_frequency_eV": 3.77, "highest_plasma_frequency_eV": 5.52, "resistivity_times_mean_free_path_along_best_axis_1e-16_ohm_m2": 13.2, "resistivity_times_mean_free_path_along_worst_axis_1e-16_ohm_m2": 29.4}, "structure": {"cell": {"a": 5.184, "b": 7.497, "c": 5.28}, "sites": [["Mg", "4d", 0.1447, 0.1015, 0.25], ["Pd", "4d", 0.3524, 0.463, 0.25], ["Al", "4c", 0.643, 0.25, 0]], "relaxed_in": "r²SCAN", "starting_structure": "a guess, made by putting other elements into another crystal's structure, and relaxing or resizing it with learned potentials"}, "ground_state": {"method": "r²SCAN", "program": "dft", "energy_above_hull_meV_per_atom": 40, "magnetic_order": "none"}, "notes_on_the_results": {"notes": ["The plasma frequency is 5.52 eV along c, 5.39 along b and 3.77 along a, with a root mean square of 4.96. On their own k-mesh, these sums have 0.25 states per eV and atom at the Fermi level.", "The resistivity times λ is 13.2 × 10⁻¹⁶ Ω m² along c, 14.8 along b and 29.4 along a, with a harmonic mean of 17.0.", "The remaining notes are on the crystal's structure and ground state.", "Another structure of this formula, one from Alexandria in space group Imma, lies 21 meV per atom below the crystal."]}, "run_times": {"this_property": ["r²SCAN single point with band energies, 19 runs (12 atoms, 216 k-points): from 12 s (bands at 72 k-points) to 46 s (bands at 1,226 k-points) on 16 vCPUs, summing to 7.8 min.", "BoltzTraP2, band interpolation and Boltzmann transport, 5 runs (12 atoms, 4 bands): from 17 s (72 irreducible k-points) to 2.4 min (3,159 irreducible k-points) on 4 vCPUs (AMD EPYC), summing to 3.8 min.", "BoltzTraP2, band interpolation and Boltzmann transport (12 atoms, 4 bands, 8,581 irreducible k-points): 4.5 min on 32 vCPUs (AMD EPYC).", "Together these used 4.7 vCPU-hours."]}}